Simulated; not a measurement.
{"formula": "K6H4S", "space_group": "Cmcm", "property": "effective masses", "method": {"name": "r²SCAN+rVV10 without spin–orbit coupling or phonons, as the bare bands' conductivity masses, averaged over each edge's carriers at 300 K", "program": "The DFT code and BoltzTraP2 26.3.1", "known_error": "In our tests against HSE06 with spin–orbit coupling, r²SCAN's mean masses were 8% off for the electrons of 12 semiconductors and 13% off for the holes of nine, which were mostly too light."}, "notes": ["A carrier's mass is the harmonic mean over directions.", "The distance to the next band is the least at one k-point, among the states within 0.1 eV of the edge.", "Values are capped at 50 mₑ. A heavier mass is only rough, and the interpolation's noise can make it far too light.", "Coordinates of k are in the reciprocal axes of the conventional cell.", "The remaining notes are on the crystal's structure and ground state.", "The gap in r²SCAN+rVV10 is typically 20 to 30% too narrow, by our tests."], "values": {"electron_mass_mₑ": 1.5, "electron_masses_by_direction_mₑ": {"along c": 1.4, "along a": 1.4, "along b": 1.9}, "electron_density_of_states_mass_mₑ": 1.6, "effective_density_of_conduction_states_at_300_K_per_cm3": 5.1e+19, "conduction_bottom_at": "Γ", "distance_to_the_next_conduction_band_eV": 0.0, "hole_mass_mₑ": 2.2, "hole_masses_by_direction_mₑ": {"along a": 0.73, "along b": "over 50", "along c": "over 50"}, "hole_density_of_states_mass_mₑ": 7.1, "effective_density_of_valence_states_at_300_K_per_cm3": 4.8e+20, "valence_top_at": "zone-boundary point k = (0, 1, 0)", "distance_to_the_next_valence_band_eV": 0.0}, "structure": {"cell": {"a": 4.215, "b": 13.028, "c": 19.986}, "sites": [["K", "4a", 0, 0, 0], ["K", "4c", 0, 0.1702, 0.25], ["K", "8f", 0, 0.2698, 0.5877], ["K", "8f", 0, 0.4483, 0.1606], ["H", "8f", 0, 0.0917, 0.1242], ["H", "8f", 0, 0.3618, 0.0391], ["S", "4c", 0, 0.8364, 0.25]], "relaxed_in": "r²SCAN+rVV10", "starting_structure": "a calculated one from the Alexandria database"}, "ground_state": {"method": "r²SCAN+rVV10", "program": "dft", "energy_above_hull_meV_per_atom": 34, "magnetic_order": "none"}, "notes_on_the_results": {"notes": ["Holes, whose edge lies at the zone-boundary point k = (0, 1, 0): 0.73 mₑ along a, 280 along b and 32000 along c, with a harmonic mean of 2.19. Their density-of-states mass, with all bands and valleys, is 7.13 mₑ. Two bands meet at the edge, to within 5 meV."]}, "run_times": {"this_property": ["r²SCAN+rVV10 single point with band energies, 6 runs (22 atoms, 24 k-points): from 6 s (bands at 32 k-points) to 35 s (bands at 320 k-points) on 16 vCPUs, summing to 2.1 min.", "r²SCAN+rVV10 single point with band energies (22 atoms, 24 k-points, bands at 1 k-point): 19 s on 4 vCPUs (Intel Xeon).", "BoltzTraP2, band interpolation and Boltzmann transport (22 atoms, 4 bands, 444 irreducible k-points): 8 s on 4 vCPUs (AMD EPYC).", "Together these used 35 vCPU-minutes."]}}